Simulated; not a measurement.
{"formula": "Zr2Si", "space_group": "I4/mcm", "property": "dilute substitutional solute", "of": {"solute": "Cu"}, "method": {"name": "r²SCAN supercell, relaxed in a fixed cell and corrected for its strain", "program": "dft", "known_error": "In pure non-magnetic metals, plain r²SCAN missed 22 measured heats of solution by 0.13 eV on average and up to 0.5, 32 changes of volume by 0.6 Å³ and up to 3.8, with transition metals' the worst, and 18 bindings with a vacancy by 0.07 eV and up to 0.2, and all three heats at saturation were 0.3 to 0.7 eV too high; no compound was checked."}, "notes": ["One atom of Cu took the place of one of Si or Zr in a supercell of 48 atoms that repeats every 10.6 Å, and the atoms were relaxed in the fixed cell. Each of two unlike sites was calculated."], "structure": {"cell": {"a": 6.628, "c": 5.298}, "sites": [["Zr", "8h", 0.1575, 0.6575, 0], ["Si", "4a", 0, 0, 0.25]], "relaxed_in": "r²SCAN", "starting_structure": "a measured one from the Crystallography Open Database"}, "values": {"replaces": "Si", "heat_of_solution_from_its_element_eV": -0.03, "chemical_potential_of_the_replaced_atom_for_that_heat_from_its_element_eV": -2.48, "heat_of_solution_at_saturation_eV": 0.35, "change_of_volume_Å3_per_solute_atom": -0.2, "strongest_binding_with_a_neighbouring_vacancy_that_is_not_rare_at_that_chemical_potential_eV": -0.03, "that_vacancy_is_of": "Si"}, "ground_state": {"method": "r²SCAN", "program": "dft", "energy_above_hull_meV_per_atom": 0, "magnetic_order": "none"}, "notes_on_the_results": {"notes": ["Its heat of solution on Si is −0.03 eV, counted from fcc Cu (space group Fm-3m), so dissolving it gives off heat. That is for the growth of the host that favours the solute most, with a chemical potential, counted from the element at 0 K, of −2.48 eV for Si, in equilibrium with elemental Zr. The heat would be 2.41 eV on Zr, in the growth that favours each. So those differences needn't be site preferences. The Cu prefers the site of Si to that of Zr by 2.76 eV where the host is grown poorest in Si, and the site of Si to that of Zr by 1.80 eV where it is poorest in Zr. At saturation the heat on Si is 0.35 eV, with chemical potentials, counted from the elements at 0 K, of −0.27 eV for Cu and −2.37 eV for Si, in equilibrium with solid Zr₂Cu from the Materials Project. The higher the heat at saturation, the less dissolves.", "With the Cu on Si, relaxing moves the nearest atoms: 2 Si by 0.04 Å inwards; 8 Zr by 0.01 Å outwards. The Cu stays on the site, and as nearest neighbours has 2 Si at 2.61 Å and 8 Zr at 2.84 Å. By the cell's stress and the host's bulk modulus, each atom of Cu would hardly change the crystal's volume, by −0.2 Å³. The Cu has next to no moment.", "On Zr the Cu would change the volume by −7.5 Å³, and has 4 Si at 2.77 Å and 9 Zr at 3.03 to 3.43 Å.", "Its binding energy with a vacancy of Si at 2.65 Å is −0.03 eV, so they repel. There the Cu, which is on Si, moves 0.06 Å away from the empty site. With other neighbours it is 0.36 eV for Zr at 2.83 Å. Each is counted from the solute and the vacancy in cells of their own, with every cell corrected for its strain. A lone vacancy takes 1.15 eV on Si and 4.51 eV on Zr, in the growth for which the heat of solution is given. A kind that takes over 0.3 eV more than the cheapest is rare, and its binding doesn't count.", "No site between the atoms was calculated. Each cell was relaxed again after the Cu, or a lone vacancy's neighbour, had been pushed 0.3 Å off its place, so that no symmetry could hold it. That gained no more than 0.02 eV. A lower form may still have been missed. Zero-point motion and the entropy of vibrations are left out."]}, "run_times": {"this_property": ["Choice of a supercell: 3 s on 16 vCPUs (AMD EPYC).", "r²SCAN single point, 3 runs (6 atoms, 1,536 k-points): 14 to 15 s each on 4 vCPUs (AMD EPYC), summing to 43 s.", "r²SCAN single point, 14 runs: from 36 s (47 atoms, 3×3×3 k-mesh, spin-polarised) to 9.3 min (47 atoms, 192 k-points, spin-polarised) on 16 vCPUs (AMD EPYC), summing to 30 min.", "r²SCAN relaxation in a fixed cell, 20 runs (3×3×3 k-mesh): from 23 s (48 atoms, 4 steps) to 3.9 min (47 atoms, spin-polarised, 6 steps) on 16 vCPUs (AMD EPYC), summing to 23 min.", "Together these used 14 vCPU-hours.", "Its runs, timed or not, include those on the perfect crystal, but not any shared ones behind its elements' energies and its competing phases."]}}